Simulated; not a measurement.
{"formula": "Mg4NbPd5", "space_group": "P4/mmm", "property": "optical response and colour of a metal", "method": {"name": "r²SCAN", "program": "dft", "known_error": "In our tests on 21 metals, its reflectance near 633 nm missed the measured one by 4 percentage points in the median, but by 19 to 28 in copper, TiN and AuAl₂, and in an earlier test by 38 in VN."}, "notes": ["The spectrum is that of independent particles, without local fields or spin–orbit coupling. The free electrons' damping isn't calculated, but taken as 0.1 eV. The transitions between bands are smeared by 0.1 eV, and their lifetimes, which would smooth peaks and dips, are left out.", "A reflectance is a flat surface's at normal incidence, and the colour is that of its mirror reflection in daylight. They and ε are means over polarisations. The film is free-standing and has that mean ε, and the sunlight is AM1.5G. The sphere is far smaller than the wavelength, and a value for a range is a mean over photon energy. The dip is the lowest clear local minimum from 390 to 750 nm, and its place is only rough.", "The lowest plasmon is taken as the first energy at which ε₁ rises through zero with an ε₂ under 2, or under 5 if that zero is sharp."], "structure": {"cell": {"a": 2.974, "c": 17.773}, "sites": [["Mg", "2g", 0, 0, 0.206], ["Mg", "2g", 0, 0, 0.4022], ["Nb", "1a", 0, 0, 0], ["Pd", "1d", 0.5, 0.5, 0.5], ["Pd", "2h", 0.5, 0.5, 0.1064], ["Pd", "2h", 0.5, 0.5, 0.3042]], "relaxed_in": "r²SCAN", "starting_structure": "a calculated one from the Alexandria database"}, "values": {"unscreened_plasma_energy_of_free_electrons_eV": 5.24, "least_unscreened_plasma_energy_over_polarisations_eV": 5.11, "polarisation_of_plasmon_and_onset": "none, as they are those of the mean ε", "lowest_plasmon_eV": null, "interband_onset_eV": null, "reflectance_percent": {"450 nm": 54, "550 nm": 65, "633 nm": 67, "650 nm": 67}, "permittivity_at_633_nm": {"ε1": -11, "ε2": 17}, "dip_in_reflectance": {"wavelength_nm": 700, "reflectance_percent": 64}, "interband_ε2": {"0.5 eV": 86, "0.75 eV": 56, "1 eV": 40, "1.25 eV": 24, "1.5 eV": 17, "2 eV": 16, "3 eV": 8.7, "5 eV": 6.4}, "plasmonic_quality_−ε1/ε2_at_633_nm": 0.66, "colour_CIELAB": {"L*": 84, "a*": 0, "b*": 10, "C*": 10}, "sunlight_absorbed_by_an_opaque_piece_percent": 31, "daylight_through_a_10_nm_film_percent": 31, "width_of_hyperbolic_range_eV": 0.0, "absorption_of_a_small_sphere_in_water_um2_per_um3": {"400 to 700 nm": 23, "700 to 1350 nm": 4.4}, "mean_interband_ε2_from_800_to_2500_nm": 41}, "ground_state": {"method": "r²SCAN", "program": "dft", "energy_above_hull_meV_per_atom": 27, "magnetic_order": "none"}, "notes_on_the_results": {"notes": ["The free electrons' plasma energy is 5.24 eV (5.1 across c and 5.5 along c). The mean ε₁ first rises through zero at 8.23 eV, but with an ε₂ of 2.3 that is too damped to count as a plasmon. With such a loss a zero counts only if its width is under a fifth of its energy, and this one's width is more than that energy. The mean ε has no plasmon up to 24 eV.", "The mean ε₂ of the transitions between bands is already over 1 at 0.3 eV, the lowest energy that is looked at, so no onset is given.", "At 633 nm, by axis, ε is −8.6 + 19i across c and −17 + 14i along c. Depending on the polarisation, it reflects 63% across c and 76% along c, a contrast of 13 points.", "The absorption of a small sphere of it in water has no strong, clear peak between 0.5 and 5 eV, but rises to 81 μm² per μm³ by 5 eV. The sphere's plasmon needs ε₁ near −3.5 and a small ε₂.", "From 3.98 eV to 4.42 eV, ε₁ is negative for one polarisation and positive for another. But to count as hyperbolic it has to be larger in size than ε₂ in both, and no such range is 0.05 eV wide. Within that stretch it comes nearest at 4.28 eV, where ε is −2.2 + 7.5i across c and 0.73 + 7.6i along c."]}, "run_times": {"this_property": ["r²SCAN single point with independent-particle optics (10 atoms, 400 k-points, 152 bands, k·p interpolation between the k-points): 2.3 min on 4 vCPUs (AMD EPYC)."]}}